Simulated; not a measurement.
{"formula": "Mg", "space_group": "P6_3/mmc", "property": "a first look at the phonon spectrum and its stability", "method": {"name": "harmonic phonons in a learned potential, starting from the crystal as relaxed in r²SCAN", "program": "the learned potential PET-OMAD", "settings": {"potential": "PET-OMAD"}, "run_in": "PET-OMAD", "by_quantity": ["standard entropy: PET-OMAD, harmonic, on a structure that the potential relaxed and DFT didn't, at 298 K", "heat capacity: PET-OMAD, harmonic, at constant volume, on a structure that the potential relaxed and DFT didn't, at 298 K", "highest phonon at Γ without LO–TO splitting: PET-OMAD, harmonic, on a structure that the potential relaxed and DFT didn't"], "in_general": "The potential, and not DFT, relaxes the crystal. Force constants come from moving each atom in a supercell. A potential has no electric fields or spins, so the LO–TO splitting is missing. In PET-MAD, 14 of 217 non-magnetic crystals known at room temperature have imaginary modes, and nine in ten of the stable ones' entropies lie within 8% of measured ones (CRC Handbook; Robie and Hemingway, 1995). The potential gives the forces, and no DFT is run. Our own scripts relax the crystal, and find the force constants and frequencies at the calculated wavevectors. phonopy interpolates, and the scripts sum over its modes."}, "notes": ["Dispersion: every mode's frequency in cm⁻¹ along three lines from Γ, in the reciprocal axes of the conventional cell, up to the wave that doubles the primitive cell. A point with * is interpolated."], "values": {"has_no_imaginary_phonon_by_a_learned_potential": true, "lowest_optical_phonon_at_Γ_(negative_if_imaginary)_by_a_learned_potential_in_cm⁻¹": 127, "highest_phonon_at_Γ_without_the_LO_shift_by_a_learned_potential_in_cm⁻¹": 251, "lowest_phonon_among_the_waves_that_double_the_cell_(negative_if_imaginary)_by_a_learned_potential_in_cm⁻¹": 93, "most_imaginary_phonon_(negative_or_0_if_there_is_none)_by_a_learned_potential_in_cm⁻¹": 0, "top_of_the_phonon_spectrum_by_a_learned_potential_in_cm⁻¹": 251, "mean_phonon_frequency_by_a_learned_potential_in_cm⁻¹": 172, "ratio_of_the_lowest_phonon_gap's_upper_edge_to_its_lower_(1_if_there_is_no_gap)_by_a_learned_potential": 1, "zero-point_energy_by_a_learned_potential_in_meV_per_atom": 31.9, "vibrational_entropy_at_298_K_by_a_learned_potential_in_J/(K·mol_of_atoms)": 31.5, "harmonic_heat_capacity_at_298_K_by_a_learned_potential_in_J/(K·mol_of_atoms)": 23.5}, "structure": {"cell": {"a": 3.18, "c": 5.156}, "sites": [["Mg", "2c", "1/3", "2/3", 0.25]], "relaxed_in": "r²SCAN", "starting_structure": "a measured one from the Crystallography Open Database"}, "notes_on_the_results": {"notes": ["Harmonic phonons in the learned potential PET-OMAD, which learned PBEsol, from moving each atom in a supercell at least 12 Å across. The potential itself relaxed the crystal, to 22.41 Å³ per atom, and every value here is for that structure, which DFT didn't relax.", "Stability: no mode is imaginary at the wavevectors that were calculated, and the interpolation finds none between them, though it can miss a weak instability to a uniform strain.", "At Γ the optical modes are at 127 (×2) and 251 cm⁻¹. No mode elsewhere is higher.", "On the zone's boundary, where a wave doubles the cell, the lowest mode at each point is 93 cm⁻¹ at A, 127 cm⁻¹ at M and 157 cm⁻¹ at L. The softest moves the atoms mostly perpendicular to c.", "The spectrum has no gap wider than 6 cm⁻¹.", "The mean frequency is 172 cm⁻¹. At 298 K the root-mean-square displacement along one axis, averaged over all directions, is 0.124 Å.", "The zero-point energy is 31.9 meV per atom, and the vibrational free energy, with it, is −16 meV per atom at 298 K, −143 at 600 K and −372 at 1000 K. At 298 K the entropy is 31.5 and the heat capacity at constant volume 23.5 J/(K·mol of atoms), which is 94% of 3R. These leave out anharmonicity, thermal expansion and any part of the electrons or spins.", "Along (ζ, 0, 0), ζ = 0: 0 (×3), 127 (×2), 251; ζ = 1/8*: 47, 48, 88, 137, 151, 247; ζ = 1/4: 88, 90, 159, 162, 193, 234; ζ = 3/8*: 116, 122, 178, 210, 216, 228; ζ = 1/2: 127, 138, 186, 204, 226, 241.", "Along (ζ, ζ, 0), ζ = 0: as above; ζ = 1/6*: 102, 111, 152, 191, 200, 228; ζ = 1/4: 141, 158, 182, 203, 217, 226; ζ = 1/3*: 173 (×2), 190, 201 (×2), 229; ζ = 1/2: 127, 138, 186, 204, 226, 241.", "Along (0, 0, ζ), ζ = 0: as above; ζ = 1/8*: 26 (×2), 50, 125 (×2), 247; ζ = 1/4: 50 (×2), 98, 119 (×2), 233; ζ = 3/8*: 73 (×2), 108 (×2), 142, 211; ζ = 1/2: 93 (×4), 181 (×2)."]}, "run_times": {"this_calculation": ["The learned potential PET-OMAD, relaxation, and finite-displacement phonons in a supercell (128 atoms, 12 displacements): 13 s on 4 vCPUs (AMD EPYC).", "phonopy, phonon spectrum and thermal properties from given force constants (2 atoms): 1 s on 4 vCPUs (Intel Xeon).", "phonopy, phonon dispersion from given force constants (2 atoms): 1 s on 4 vCPUs (Intel Xeon).", "Together these used 60 vCPU-seconds."]}}